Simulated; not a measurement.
{"material": "amorphous SiO₂/largely crystalline HfO₂ with an oxide layer of 50% Ca and 50% Sn", "family": "dipole layers between amorphous silica and largely crystalline hafnia", "design": {"dopant": "Sn", "codopant": "Ca", "share": 50}, "added_cations_1e14_per_cm2": {"Ca": 3.63, "Sn": 3.63}, "method": "Learned potentials made this structure. NEP89 quenched the two films, and PET-MAD relaxed them, and then, with every mass set to 25 u, melted the middle of the stack at 5000 K, held it at 3200 K for 4.5 ps, cooled it to 1400 K in 9 ps and then to 100 K, and relaxed it. r²SCAN at 500 eV (PAW, Γ point, dipole correction) then relaxed it for up to 12 steps, towards 0.12 eV/Å. Atoms tagged 0 stayed where the potentials put them, and those tagged 2 moved as one body. The undoped stacks' and crystalline oxides' values were calculated beforehand in the DFT code, with the same PAW files. A threshold shift is the vacuum step of a blank, which is the same stack with a layer of HfO₂, less this stack's.", "check_against_measurements": "This method missed its check: for six elements, differences between mean shifts were 0.32 V off, where 0.25 was allowed and predicting no change gives 0.44. That supports a large change's direction, and not its size. The other quantities are unchecked. No measured shift was compared for Ca. No measured shift was compared for Sn.", "limits": "There is no silicon channel, gate metal or fixed charge, and the layer was put at the interface by hand. The potentials have no explicit long-range electrostatics. PET-MAD's energies favour large dipoles more than r²SCAN's do, so it probably exaggerates differences between layers. The slab's free faces can set its gap. The melt's height is fixed by an assumed volume for each oxide, which the added thickness mostly repeats.", "note": "This is one small glass. Its step scatters from glass to glass by 0.6 to 1.2 V, depending on the layer, so only the mean of many is a prediction. A state's shares are as the DFT code divides it among the atoms, and another division would give other shares.", "zero_of_the_shifts": "The blank only adds HfO₂ to HfO₂, which should shift nothing, yet its vacuum step lies 0.26 ± 0.05 V from that of the stack with no layer, for an unknown cause. So the zero of these shifts is unsure by about that much, and those from the blank were mostly more negative than the measured ones.", "threshold_shift_of_all_cells_V": {"mean": -0.522, "standard_error": 0.074, "cells": 123, "mean_from_the_stack_with_no_layer": -0.273}, "r2SCAN": {"vacuum_step_hafnia_less_silica_eV": 0.648, "slab_gap_eV": 0.37, "highest_filled_state_shares": {"O": 0.95, "Si": 0.0, "Hf": 0.05, "Ca": 0.0, "Sn": 0.0}, "lowest_empty_state_shares": {"O": 0.53, "Si": 0.04, "Hf": 0.01, "Ca": 0.01, "Sn": 0.41}, "threshold_shift_V": -1.614, "largest_force_left_eV_per_angstrom": 1.316, "dopants": {"Ca": {"effective_coordination_number": 4.02, "oxygen_bond_angstrom": 2.266, "share_of_its_oxygens_on_Si": 0.71, "share_of_its_oxygens_on_Hf": 0.47}, "Sn": {"effective_coordination_number": 4.33, "oxygen_bond_angstrom": 2.003, "share_of_its_oxygens_on_Si": 0.56, "share_of_its_oxygens_on_Hf": 0.5}}, "Si_O_Si_bridges": 38, "oxygens_on_one_Si": 20, "O_O_bonds": 0}, "HSE06_on_that_structure": {"vacuum_step_hafnia_less_silica_eV": 0.65, "slab_gap_eV": 1.339}, "structure_from_the_learned_potentials": {"cell_angstrom": [10.5, 10.5, 29.0], "elements": "O Si Si Si O O O Si O O O O O O O Si O O Si Si O O Si O O Si O O Si O Si O Si O Si O O O Si O O O O O Si Si O O O Si O O O O Si O O Si O O O O O Si O Si O Si Si Si O O O O Hf O O O Hf Hf O Hf O Hf Hf O O Hf O O O O Hf O O O O Hf Hf O O O Hf O O Hf O O O O Hf O Hf Hf O O Hf Hf Hf O O O O O O O O O Hf O O Hf Hf Hf Hf O O O O Hf O O O O O O O O O O O Ca O Ca O O O Ca Sn O Ca Sn Sn Sn", "tags": "00010101100101010011101101110001011110000001000010010101011110101100010112121211111222221212111212222222112122211212121121221211112122121122211111111111111111111111", "positions_angstrom": [[7.743, 0.365, 5.572], [9.655, 6.299, 8.191], [7.18, 1.645, 6.447], [7.903, 6.879, 10.709], [1.966, 5.513, 5.774], [2.639, 4.018, 9.663], [10.245, 7.582, 7.406], [2.643, 9.199, 10.283], [2.21, 0.182, 10.849], [6.762, 8.245, 5.378], [7.498, 1.3, 8.025], [10.121, 0.11, 10.452], [8.402, 5.485, 7.54], [4.188, 4.583, 15.055], [0.429, 5.288, 8.112], [8.602, 0.575, 10.897], [3.124, 0.401, 6.798], [3.268, 7.054, 7.536], [1.742, 7.954, 12.786], [2.452, 3.301, 11.113], [6.688, 7.749, 10.057], [9.973, 4.476, 5.82], [7.835, 3.96, 14.721], [5.308, 7.056, 12.164], [5.882, 6.712, 7.365], [4.029, 9.019, 14.357], [7.452, 10.213, 10.102], [8.111, 0.647, 15.225], [1.796, 0.036, 7.668], [5.55, 1.588, 6.248], [4.544, 6.226, 8.123], [8.574, 0.178, 12.492], [3.195, 3.532, 8.215], [9.187, 6.715, 9.686], [0.916, 4.152, 13.568], [0.44, 2.627, 13.683], [7.447, 5.367, 11.084], [1.057, 1.199, 8.563], [6.973, 10.341, 8.574], [4.412, 6.795, 5.238], [4.245, 4.676, 7.741], [9.366, 8.758, 5.386], [4.045, 2.17, 8.324], [0.342, 0.121, 14.921], [7.913, 9.271, 5.967], [8.308, 4.665, 6.143], [7.144, 5.593, 5.339], [2.264, 9.379, 8.714], [2.025, 4.235, 12.378], [2.872, 6.86, 5.959], [5.365, 10.351, 8.216], [4.55, 6.406, 9.711], [7.734, 9.245, 7.615], [4.229, 8.899, 10.48], [6.051, 6.814, 5.753], [0.992, 2.455, 10.884], [7.751, 3.126, 6.117], [4.861, 3.221, 15.642], [2.66, 9.166, 13.411], [2.372, 6.59, 13.306], [1.3, 4.636, 15.1], [1.903, 3.441, 7.203], [0.254, 8.117, 13.392], [0.908, 4.65, 6.68], [1.805, 8.108, 11.141], [5.171, 7.577, 10.662], [0.64, 10.018, 6.697], [0.274, 8.526, 6.206], [4.538, 0.976, 7.366], [0.93, 1.0, 10.182], [1.712, 7.989, 5.568], [3.732, 2.48, 11.47], [4.151, 1.968, 14.906], [2.181, 5.819, 21.941], [8.06, 2.292, 19.518], [10.154, 2.324, 21.734], [6.464, 9.061, 18.265], [2.182, 9.32, 21.944], [4.952, 2.316, 19.149], [7.289, 6.919, 18.86], [6.347, 6.606, 17.201], [10.176, 5.866, 19.649], [1.017, 9.23, 17.784], [3.648, 9.318, 23.341], [6.312, 0.575, 22.239], [7.427, 2.326, 21.942], [4.9, 5.824, 21.757], [6.312, 7.573, 22.239], [3.141, 2.818, 19.545], [4.943, 0.572, 23.714], [3.78, 8.383, 18.548], [7.758, 4.075, 23.758], [10.1, 9.556, 19.345], [6.435, 3.517, 19.986], [1.389, 7.467, 15.962], [7.425, 9.325, 21.944], [3.622, 9.525, 15.845], [3.648, 2.318, 23.341], [8.904, 2.323, 23.322], [10.197, 7.574, 23.688], [7.756, 0.576, 23.757], [10.153, 5.822, 21.734], [3.646, 5.818, 23.339], [4.899, 9.324, 21.758], [1.072, 7.48, 19.911], [5.038, 8.028, 16.834], [2.5, 7.568, 23.757], [7.605, 5.461, 14.021], [2.5, 4.068, 23.757], [4.943, 7.57, 23.714], [1.068, 0.568, 22.222], [8.848, 7.979, 15.139], [2.018, 7.487, 18.005], [1.068, 4.068, 22.219], [6.134, 0.711, 20.2], [2.499, 0.568, 23.762], [9.449, 1.244, 13.957], [8.904, 5.822, 23.321], [2.931, 6.073, 15.168], [6.294, 9.304, 15.835], [10.198, 4.07, 23.69], [9.089, 7.751, 19.315], [10.195, 0.573, 23.69], [4.943, 4.072, 23.715], [6.051, 7.59, 20.207], [4.9, 2.325, 21.758], [8.782, 0.453, 19.697], [9.185, 9.665, 17.36], [5.083, 9.516, 19.653], [4.237, 0.477, 18.558], [2.182, 2.317, 21.943], [0.007, 8.961, 15.874], [1.067, 7.569, 22.219], [8.903, 9.323, 23.322], [7.413, 10.479, 16.992], [7.426, 5.824, 21.942], [6.459, 3.403, 15.315], [0.623, 5.677, 17.842], [7.758, 7.573, 23.756], [6.312, 4.074, 22.24], [10.153, 9.323, 21.734], [1.477, 2.582, 17.264], [1.01, 0.576, 20.008], [8.377, 5.271, 19.184], [9.004, 4.1, 15.842], [10.223, 5.151, 13.023], [3.499, 6.475, 17.042], [5.062, 9.844, 13.455], [4.473, 7.484, 14.783], [8.32, 2.969, 13.531], [4.643, 2.951, 17.228], [3.619, 0.996, 12.978], [8.318, 7.621, 12.103], [3.081, 1.02, 16.678], [0.837, 4.21, 20.16], [8.432, 2.102, 10.62], [7.033, 1.732, 17.94], [7.156, 9.287, 13.775], [0.157, 3.983, 16.848], [9.761, 2.923, 18.528], [9.116, 3.861, 11.428], [1.233, 2.437, 19.31], [5.814, 5.076, 12.528], [9.242, 6.764, 13.655]]}, "structure_after_r2SCAN": {"cell_angstrom": [10.5, 10.5, 29.0], "elements": "O Si Si Si O O O Si O O O O O O O Si O O Si Si O O Si O O Si O O Si O Si O Si O Si O O O Si O O O O O Si Si O O O Si O O O O Si O O Si O O O O O Si O Si O Si Si Si O O O O Hf O O O Hf Hf O Hf O Hf Hf O O Hf O O O O Hf O O O O Hf Hf O O O Hf O O Hf O O O O Hf O Hf Hf O O Hf Hf Hf O O O O O O O O O Hf O O Hf Hf Hf Hf O O O O Hf O O O O O O O O O O O Ca O Ca O O O Ca Sn O Ca Sn Sn Sn", "tags": "00010101100101010011101101110001011110000001000010010101011110101100010112121211111222221212111212222222112122211212121121221211112122121122211111111111111111111111", "positions_angstrom": [[7.743, 0.365, 5.572], [9.655, 6.299, 8.191], [7.18, 1.645, 6.447], [7.891, 6.902, 10.8], [1.966, 5.513, 5.774], [2.623, 4.073, 9.62], [10.245, 7.582, 7.406], [2.708, 9.272, 10.255], [2.321, 0.269, 10.808], [6.762, 8.245, 5.378], [7.498, 1.3, 8.025], [10.185, 0.18, 10.495], [8.402, 5.485, 7.54], [4.668, 4.913, 14.49], [0.429, 5.288, 8.112], [8.666, 0.715, 10.885], [3.124, 0.401, 6.798], [3.268, 7.054, 7.536], [1.912, 8.103, 12.741], [2.471, 3.472, 11.111], [6.71, 7.764, 10.103], [9.973, 4.476, 5.82], [8.054, 4.145, 14.704], [5.143, 7.191, 12.166], [5.882, 6.712, 7.365], [4.239, 9.196, 14.23], [7.516, 10.302, 10.104], [8.405, 1.068, 15.326], [1.796, 0.036, 7.668], [5.55, 1.588, 6.248], [4.544, 6.226, 8.123], [8.667, 0.443, 12.511], [3.195, 3.532, 8.215], [9.12, 6.541, 9.746], [1.038, 4.432, 13.556], [0.605, 2.902, 13.709], [7.275, 5.474, 11.417], [1.057, 1.199, 8.563], [6.973, 10.341, 8.574], [4.412, 6.795, 5.238], [4.245, 4.676, 7.741], [9.366, 8.758, 5.386], [4.045, 2.17, 8.324], [0.567, 0.32, 14.767], [7.913, 9.271, 5.967], [8.308, 4.665, 6.143], [7.144, 5.593, 5.339], [2.264, 9.379, 8.714], [1.918, 4.543, 12.191], [2.872, 6.86, 5.959], [5.365, 10.351, 8.216], [4.567, 6.429, 9.709], [7.734, 9.245, 7.615], [4.297, 8.971, 10.418], [6.051, 6.814, 5.753], [1.092, 2.497, 10.924], [7.751, 3.126, 6.117], [5.058, 3.456, 15.43], [2.887, 9.305, 13.261], [2.538, 6.759, 13.303], [1.577, 4.877, 15.053], [1.903, 3.441, 7.203], [0.433, 8.339, 13.332], [0.908, 4.65, 6.68], [1.894, 8.165, 11.1], [5.166, 7.625, 10.607], [0.64, 10.018, 6.697], [0.274, 8.526, 6.206], [4.538, 0.976, 7.366], [0.992, 1.061, 10.19], [1.712, 7.989, 5.568], [3.811, 2.827, 11.586], [4.263, 2.262, 14.733], [2.294, 6.19, 21.835], [8.177, 2.703, 19.489], [10.267, 2.694, 21.629], [6.731, 9.37, 18.248], [2.295, 9.69, 21.838], [5.148, 2.686, 18.943], [7.453, 7.214, 18.826], [6.578, 6.993, 17.093], [10.349, 6.205, 19.571], [1.269, 9.525, 17.663], [3.76, 9.689, 23.236], [6.425, 0.946, 22.134], [7.54, 2.697, 21.836], [5.012, 6.195, 21.652], [6.425, 7.944, 22.134], [3.298, 2.992, 19.328], [5.055, 0.943, 23.608], [3.988, 8.764, 18.443], [7.87, 4.446, 23.652], [10.261, 9.869, 19.214], [6.556, 3.905, 19.845], [1.655, 7.711, 15.858], [7.537, 9.696, 21.839], [3.795, 9.753, 15.676], [3.76, 2.688, 23.236], [9.017, 2.694, 23.216], [10.309, 7.944, 23.583], [7.869, 0.947, 23.651], [10.266, 6.193, 21.629], [3.759, 6.189, 23.234], [5.012, 9.694, 21.653], [1.256, 7.82, 19.778], [5.302, 8.448, 16.798], [2.612, 7.938, 23.652], [7.647, 5.716, 14.147], [2.612, 4.439, 23.652], [5.056, 7.94, 23.609], [1.18, 0.939, 22.117], [9.009, 8.254, 15.113], [2.269, 7.808, 17.984], [1.18, 4.439, 22.114], [6.313, 1.108, 20.067], [2.612, 0.939, 23.657], [9.663, 1.493, 13.949], [9.017, 6.193, 23.216], [3.065, 6.357, 15.213], [6.483, 9.835, 15.9], [10.31, 4.441, 23.585], [9.235, 8.066, 19.279], [10.308, 0.944, 23.584], [5.056, 4.443, 23.61], [6.162, 7.934, 20.095], [5.013, 2.696, 21.653], [8.839, 0.751, 19.234], [9.423, 9.859, 17.223], [5.306, 9.883, 19.578], [4.639, 0.8, 18.242], [2.295, 2.688, 21.838], [0.243, 9.226, 15.821], [1.18, 7.94, 22.114], [9.016, 9.694, 23.216], [7.685, 10.886, 17.171], [7.539, 6.194, 21.837], [6.664, 3.528, 15.184], [0.786, 5.998, 17.713], [7.87, 7.944, 23.651], [6.425, 4.445, 22.135], [10.265, 9.694, 21.629], [1.581, 2.802, 17.168], [1.086, 0.889, 19.891], [8.571, 5.562, 19.08], [9.219, 4.44, 15.752], [10.25, 5.38, 13.11], [3.751, 6.738, 17.0], [5.276, 10.02, 13.336], [4.756, 7.686, 14.702], [8.501, 3.254, 13.44], [4.707, 3.481, 16.983], [3.772, 1.147, 12.87], [8.388, 7.726, 12.105], [3.223, 1.264, 16.589], [1.028, 4.558, 20.028], [8.55, 2.242, 10.545], [7.176, 2.248, 17.837], [7.356, 9.74, 13.949], [0.31, 4.256, 16.868], [9.903, 3.251, 18.456], [9.194, 4.018, 11.393], [1.376, 2.748, 19.26], [5.936, 5.737, 13.084], [9.426, 7.062, 13.662]]}, "run_times": ["melt and quench of 2 cells with the learned potential PET-MAD, 64 runs (164 atoms): 2,916 to 5,098 s each on 4 vCPUs (AMD EPYC, Intel Xeon).", "r²SCAN relaxation, 128 runs (164 atoms): 119 to 1,020 s each on 16 vCPUs (AMD EPYC, Intel Xeon).", "HSE06 single point, 2 runs (164 atoms): 821 to 843 s each on 16 vCPUs (Intel Xeon)."]}